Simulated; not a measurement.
{"formula": "Cs4As3", "space_group": "Cmcm", "property": "band gap", "method": {"name": "HSE06, without phonons or spin–orbit coupling", "program": "dft", "known_error": "We have no test on such magnets, and in our tests on 44 magnetic insulators of 3d metals HSE06 missed the measured gap by 0.7 eV on average."}, "notes": ["Whether the gap is direct is judged in the zone of the magnetic cell, which is twice as large as the crystal's primitive cell and folds its bands.", "The remaining notes are on the crystal's structure and ground state.", "r²SCAN+rVV10 can choose the wrong magnetic order, or give one to a crystal that really has none."], "values": {"band_gap_eV": 0.75, "gap_type": "indirect", "least_direct_gap_eV": 0.79, "sizes_of_the_largest_moments_within_atomic_spheres_μB": {"As": 0.14}}, "structure": {"cell": {"a": 5.648, "b": 12.379, "c": 15.997}, "sites": [["Cs", "4a", 0, 0, 0], ["Cs", "4c", 0, 0.0249, 0.25], ["Cs", "8f", 0, 0.3136, 0.1122], ["As", "4c", 0, 0.723, 0.25], ["As", "8f", 0, 0.377, 0.6207]], "relaxed_in": "r²SCAN+rVV10", "starting_structure": "a calculated one, made by putting other elements into a structure from the Materials Project or the Crystallography Open Database and relaxing it with the learned potential PET-OMat"}, "ground_state": {"method": "r²SCAN+rVV10", "program": "dft", "energy_above_hull_meV_per_atom": 9, "band_gap_eV": 0.39, "magnetic_order": "antiferromagnetic"}, "run_times": {"this_property": ["HSE06 single point with band energies (28 atoms, 6 k-points, bands at 10 k-points, spin-polarised): 2.1 min on 32 vCPUs (AMD EPYC)."]}}